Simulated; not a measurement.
{"formula": "HfTaMo", "space_group": "I4mm", "property": "Bader charges", "method": {"name": "r²SCAN, with Bader's analysis of the density", "program": "our DFT code", "known_error": "In our tests on over 100 crystals, our DFT code's and VASP's mean charges of an element differed by 0.01 e in the median, and by about 0.3 e at most, in perchlorates, where our DFT code's match a calculation with all the electrons."}, "notes": ["A Bader charge is not an oxidation state: in a salt it's usually smaller, and in an alloy it also counts how the atoms share the space.", "Our own script averages the atoms' charges, and gives any maximum of the density on a bond between two like atoms of a non-metal or metalloid to those atoms.", "Electrons between the atoms, as in an electride, count as an atom's unless the density has a maximum there.", "The values leave out spin–orbit coupling."], "structure": {"cell": {"a": 3.296, "c": 10.134}, "sites": [["Hf", "2a", 0, 0, 0], ["Ta", "2a", 0, 0, 0.3076], ["Mo", "2a", 0, 0, 0.6693]], "relaxed_in": "r²SCAN", "starting_structure": "a calculated one from the Alexandria database"}, "values": {"mean_charges_e": {"Hf": 0.98, "Ta": -0.04, "Mo": -0.93}, "mean_basin_volumes_Å3": {"Hf": 15.8, "Ta": 19.1, "Mo": 20.1}}, "ground_state": {"method": "r²SCAN", "program": "our DFT code", "energy_above_hull_meV_per_atom": 79, "magnetic_order": "none"}, "notes_on_the_results": {"notes": ["The remaining notes are on the crystal's structure and ground state.", "Another structure of this formula, one from Alexandria in space group Imma, lies 65 meV per atom below the crystal."]}, "run_times": {"this_property": ["Our DFT code, r²SCAN single point with Bader charges (3 atoms, 4,000 k-points): 42 s on 4 vCPUs (Intel Xeon)."]}}